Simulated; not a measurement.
{"formula": "NpHBr5", "space_group": "C2/c", "property": "refractive index and optical absorption", "method": {"name": "r²SCAN+rVV10 by independent particles, moved to HSE06's gap, without excitons, local fields, phonons or spin–orbit coupling", "program": "dft", "known_error": "We have no test on magnets, and in our tests on 54 other crystals with direct gaps over 1.2 eV, it missed the refractive index measured below the gap by 3% on average."}, "notes": ["In a magnet one shift for all transitions is crude, and those within an ion's own shell, which colour many such crystals, are missing. Local fields would lower the index and the absorption most for light polarised perpendicular to its layers. In our tests on four layered semiconductors, that index less the one within the layers was 0.2 to 0.6 too high, so a large birefringence may be half the real one, and a small one many times too small or of the wrong sign. With Np, spin–orbit coupling could lower the edge by anything from almost nothing to about 1.2 eV, and no value from this spectrum is corrected for that. If p, d or f levels of Np form a band edge, spin–orbit coupling mixes them, which can brighten a weak or forbidden transition, though not one that parity forbids, and can shrink the spread between polarisations. r²SCAN+rVV10 misplaces the f levels of Np, so the transitions from or to them are unreliable.", "Spin–orbit coupling, which is left out, splits a partly filled f shell, and may change the gap and this spectrum markedly.", "The onsets share the error of HSE06's gap. We have no test on such magnets, and in our tests on four magnetic dioxides of actinides HSE06 missed the measured gap by 0.3 eV on average.", "Coordinates of k are in the reciprocal axes of the conventional cell.", "The remaining notes are on the crystal's structure and ground state.", "A partly filled 5f shell has several states in r²SCAN, and a calculation can end in one that is up to 0.1 eV per atom above the lowest, with another gap and another ranking of the magnetic orders.", "The ground state's moments on neptunium are the spins alone, without the orbital moments that spin–orbit coupling brings. The real moments on neptunium, and their order, may be quite different, or they may vanish.", "r²SCAN puts the filled 5f levels of neptunium too high and the empty ones too low, so the real gap may be much wider than r²SCAN's, as it was by 1.5 to 2 eV in our tests of three dioxides.", "r²SCAN+rVV10 can choose the wrong magnetic order, or give one to a crystal that really has none."], "caution": "The crystal's structure or ground state is in some doubt; see the notes after the results.", "structure": {"cell": {"a": 7.159, "b": 13.198, "c": 9.533, "beta": 107.25}, "sites": [["Np", "4c", 0.25, 0.25, 0], ["H", "4e", 0, 0.149, 0.25], ["Br", "4e", 0, 0.65, 0.25], ["Br", "8f", 0.0596, 0.1422, 0.4365], ["Br", "8f", 0.2013, 0.4041, 0.1639]], "relaxed_in": "r²SCAN+rVV10", "starting_structure": "a calculated one from the Alexandria database"}, "values": {"refractive_index_at_long_wavelengths": 1.97, "electronic_permittivity": 3.87, "refractive_index_at_589_nm": 2.05, "refractive_index_at_589_nm_by_polarisation": {"perpendicular to the bc plane": 1.92, "along b": 2.04, "along c": 2.18}, "birefringence_at_long_wavelengths": 0.228, "birefringence_at_589_nm": 0.261, "abbe_number": null, "onset_of_direct_absorption_at_1_per_μm_eV": 2.77, "onset_above_band_gap_eV": 0.24, "onset_of_direct_absorption_at_10_per_μm_eV": 3.52, "direct_absorption_at_589_nm_per_μm": 0, "efficiency_of_an_ideal_solar_cell_0.5_μm_thick_by_direct_absorption_percent": 7.6}, "ground_state": {"method": "r²SCAN+rVV10", "program": "dft", "energy_above_hull_meV_per_atom": 30, "magnetic_order": "ferromagnetic", "kind_of_order_is_decided_in_this_method": false}, "notes_on_the_results": {"notes": ["Every transition is moved up by 1.24 eV, which makes the least direct gap 2.52 eV, as in HSE06. That is also its band gap.", "The transition across r²SCAN+rVV10's least direct gap, at the zone-boundary point k = (0, 1, 0), is forbidden or nearly so: its Kane energy 2|p|²/m is under 0.01 eV. The first transition at that point whose mean Kane energy is 1 eV or more lies 2.74 eV higher.", "Some polarisation reaches 1 per μm at 2.69 eV, and at 2.82 eV all of them do, a spread of 0.13 eV. The first polarisation lies along b and the last at 49° from a, 90° apart.", "Up to 10 eV, the mean ε₂, smoothed by 0.1 eV, has peaks of 1.3 at 3.7 eV, 3.3 at 5.9 eV, 3.9 at 7.1 eV and 3.3 at 8.3 eV.", "The mean index rises by 0.0883 from 656 to 486 nm, for an Abbe number of 11.9, which doesn't count, since the crystal absorbs at or near those wavelengths.", "Sunlight (AM1.5G) offers 5.9 mA/cm² above the band gap of 2.52 eV, of which a film 500 nm thick on a mirror, with no reflection at its front, absorbs 3.8. With only the radiative loss of a perfect absorber with that gap, a film's efficiency would be 7.6%.", "The remaining notes are on the crystal's structure and ground state.", "The magnetic order is undecided, since the lowest states are too close to rank with confidence."]}, "run_times": {"this_property": ["HSE06 single point with band energies, 2 runs (14 atoms, 18 k-points, bands at 4 k-points, spin-polarised): 2.7 to 2.8 min each on 16 vCPUs (AMD EPYC).", "PBEsol+U single point, 2 runs (14 atoms, 8 k-points, spin-polarised): 12 s to 2.5 min each on 4 vCPUs (Intel Xeon).", "PBEsol+U search for the lowest filling of the orbitals (14 atoms, 8 k-points, spin-polarised, light settings): 5.0 min on 4 vCPUs (Intel Xeon).", "r²SCAN+rVV10 single point with independent-particle optics, 2 runs (14 atoms, 96 k-points, spin-polarised): 56 s (1 k-point for the optics, 47 empty bands) and 14 min (100 empty bands, k·p interpolation between the k-points) on 16 vCPUs.", "Together these used 6.0 vCPU-hours."]}}